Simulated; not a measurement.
{"formula": "Sr3Fe3SbSi2O14", "space_group": "P321", "property": "a calculation that gave no result", "of": {"calculation": "magnetocrystalline anisotropy", "settings": {"functional": "r2SCAN", "self-consistent": false}}, "method": {"name": "magnetocrystalline anisotropy, for the crystal as relaxed in r²SCAN+U (U = 2.5 eV on Fe)", "program": "dft"}, "notes": ["The remaining notes are on the crystal's structure and ground state.", "In our tests on oxides, the gap in r²SCAN with a U missed measured ones by 0.5 eV on average, and was about as often too wide as too narrow.", "r²SCAN+U can choose the wrong magnetic order, or give one to a crystal that really has none."], "caution": "The crystal's structure or ground state is in some doubt; see the notes after the results.", "structure": {"cell": {"a": 8.329, "c": 5.166}, "sites": [["Sr", "3e", 0.4323, 0, 0], ["Fe", "3f", 0.7515, 0, 0.5], ["Sb", "1a", 0, 0, 0], ["Si", "2d", "1/3", "2/3", 0.4627], ["O", "2d", "1/3", "2/3", 0.7726], ["O", "6g", 0.0888, 0.2201, 0.7731], ["O", "6g", 0.1679, 0.6932, 0.3315]], "relaxed_in": "r²SCAN+U (U = 2.5 eV on Fe)", "starting_structure": "a calculated one from the Materials Cloud three-dimensional crystals database, as copied in the data set Massive Atomic Diversity"}, "ground_state": {"method": "r²SCAN+U", "program": "dft", "energy_above_hull_meV_per_atom": 0, "magnetic_order": "ferrimagnetic", "kind_of_order_is_decided_in_this_method": false}, "notes_on_the_results": {"notes": ["The anisotropy is not settled, since the spins' response to spin–orbit coupling comes out unstable. An unstable response may be the method's fault, or the calculated collinear order may be no minimum.", "The remaining notes are on the crystal's structure and ground state.", "The magnetic order is undecided, since most of the net moment is that of Fe spins, alone or in chains or layers, on which the other spins' couplings largely cancel, and no order was obtained that differs only in that these alternate.", "A non-collinear magnetic order, of which none was calculated, is likely to be lower."]}, "run_times": {"this_calculation": ["r²SCAN single point with force-theorem magnetic anisotropy, stopped by an error, 3 runs (23 atoms, 36 k-points, spin-polarised): 65 s to 1.7 min each on 16 vCPUs (AMD EPYC), summing to 4.2 min."]}}